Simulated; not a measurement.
{"series": "Guests making the same hops into vacancies of amorphous Ti₄₇N₃₃O₂₀, in which only the guest changes", "guest": "Ir", "host": "amorphous Ti₄₇N₃₃O₂₀", "what": "One Ir atom on a site of Ti, hopping into a vacancy of that site's element beside it. A real glass needn't diffuse by vacancies, which can close up, above all when it's warm.", "method": "Plane-wave PAW DFT in our DFT code, in neutral cells at the host's own lattice, with a Gaussian smearing of 0.1 eV and no vibrational terms. r²SCAN relaxed the atoms to about 0.025 eV/Å, and ran climbing-image elastic bands to 0.06, at the one k-point (¼, ¼, ¼) and without the program's default test that a top has only one unstable direction. Its energies are single points with a search for lower electronic states, on a shifted 2×2×2 mesh, with a smooth cutoff centred on 570 eV, and are extrapolated to no smearing. PBEsol and RPBE have the same structures, scaled to the host's volume in that functional, with no relaxation or search of their own, so a very low barrier can come out negative. They start from r²SCAN's state, or for a foreign guest from V to Ni afresh, with a moment on it.", "search": "The learned potential PET-MAD-S 1.6 tried 24 random vacancies, each with up to three of its nearest like atoms. 20 stayed open at both ends of a hop with a barrier, and each took its easiest such hop. r²SCAN ran 12 of them for the host's own atom, and these are among those that it confirmed. So they aren't a fair sample of all its sites, and probably favour that atom over a guest. A guest starts from that atom's band. The potential also relaxed three bowed paths for it, and r²SCAN ran the lowest that went another way, if that was about as low. Other neighbours' hops, and the vacancy's way back round the guest, weren't tried.", "definitions": "The substitution energy is that of exchanging a host atom for the guest, with both elements as reservoirs. It and the binding count from any lower state to which the host relaxed once its atom was put back (host_settled_by_eV). A vacancy's formation energy is against its own element too. The binding is positive where the guest makes the vacancy cheaper to form. The barrier is the path's top over its start. The activation over the host's own atom is the guest's barrier, less that atom's on the same hop and less the binding. An element's reference is its crystal, relaxed in each functional: face-centred cubic Ir; hexagonal close-packed Ti. A rate is (kT/h) exp(−barrier/kT), with that prefactor assumed, for a guest that is already at the start. It ignores the hop back, and so is no rate of diffusion. Neighbours lie within 0.45 Å of the sum of the two covalent radii. Charges and volumes are Bader's, and are null where the program warned of unstable basins at or beside the guest, and for Be, whose charges proved erratic. Moments are Hirshfeld's, and in a host that is otherwise no magnet a small one on the cell alone may be an artefact. atoms_near lists those within 3.6 Å of the guest, by their x, y and z from it in Å. band is at the one k-point, and gives each image's distance of the guest from its start in Å, and its energy in eV. Of the other bands, an unfinished one was usually stopped as too high, so its top is no saddle, and one to no well ends under 0.05 eV below its top. band's_warnings are the program's own codes. estimated_change_at_a_relaxed_volume_eV comes from the pressures and the bulk modulus, and isn't included in any value.", "lab_check": "This sort of host hasn't been checked. In metallic glasses, changes between guests in the main method's mean activation over the host's own atom missed those in measured activation energies of diffusion by 105% of their size.", "known_errors": "Sites differ, and one guest's barriers in one host scatter by a median 60% of their mean. A missed path leaves a barrier too high. Twice as many bowed paths from another seed moved 48 barriers by a mean of 0.000 eV (0.0% of their mean size). Going from the one k-point to the mesh moved 1309 barriers of voids and vacancies by a mean of 0.05 eV (5% of their mean size), and a 3×3×3 mesh then moved 16 voids' barriers by a mean of 0.02 eV (1% of their mean size). VASP's r²SCAN, on the same structures, differed from 23 barriers by a mean of 0.005 eV (0.5% of their mean size). The test of a top's order left 13 voids' barriers unchanged, 12 of them in metallic glasses. Three more, in trial cells of nitrides, gave no comparison, as the repeat found a lower start. No larger cell was tried.", "the_host": {"cells": "3 periodic cells with no surface, chosen from four or five for a low energy and no strong Bragg peak, though so small a cell can be partly ordered or demixed. Learned potentials quenched them from the melt (NEP89, under 1 GPa, at about 400 K/ps; PET-MAD-S 1.6 at about 700 K/ps), with springs to keep hot anions from pairing. The learned PET-MAD-S 1.6 annealed each briefly and kept whichever of 400 or more local disturbances, swaps of unlike atoms among them, lowered it, and r²SCAN relaxed it to about zero stress. Such a glass can still settle further, and a deposited film can be more porous, less pure or crystalline.", "atoms_in_a_cell": {"N": 40, "O": 24, "Ti": 56}, "in_r²SCAN_without_spin": {"density_g_cm3": 4.66, "one_cell's_rough_bulk_modulus_GPa": 180, "states_at_the_Fermi_level_per_eV_and_atom": 0.39, "mean_Bader_charges_e": {"N": -1.72, "O": -1.32, "Ti": 1.79}}}, "over_the_hops": {"on_Ti_sites": {"substitution_energy_eV": {"count": 4, "mean": {"r²SCAN": 3.83, "PBEsol": 3.94, "RPBE": 3.54}, "r²SCAN's_range": [3.12, 4.14], "r²SCAN's_standard_error": 0.24, "methods'_agreement_beyond_0.05_eV": {"on_each_member's_sign": {"agree": 4, "disagree": 0}, "on_each_pair's_order": {"agree": 4, "disagree": 0, "too_close_to_tell": 2}}}, "binding_to_the_vacancy_eV": {"count": 2, "mean": {"r²SCAN": -0.01, "PBEsol": -0.01, "RPBE": -0.03}, "r²SCAN's_range": [-0.12, 0.1], "r²SCAN's_standard_error": 0.11, "methods'_agreement_beyond_0.05_eV": {"on_each_member's_sign": {"agree": 1, "disagree": 0, "too_close_to_tell": 1}, "on_each_pair's_order": {"agree": 1, "disagree": 0}}}, "barrier_eV": {"count": 3, "mean": {"r²SCAN": 1.23, "PBEsol": 1.24, "RPBE": 1.2}, "r²SCAN's_range": [0.71, 1.52], "r²SCAN's_standard_error": 0.26, "methods'_agreement_beyond_0.05_eV": {"on_each_member's_sign": {"agree": 3, "disagree": 0}, "on_each_pair's_order": {"agree": 2, "disagree": 1}}}, "activation_over_the_host's_own_atom_eV": {"count": 2, "mean": {"r²SCAN": 0.19, "PBEsol": 0.01, "RPBE": 0.07}, "r²SCAN's_range": [-0.11, 0.49], "r²SCAN's_standard_error": 0.3, "methods'_agreement_beyond_0.05_eV": {"on_each_member's_sign": {"agree": 2, "disagree": 0}, "on_each_pair's_order": {"agree": 1, "disagree": 0}}}}}, "hops": [{"hop": 1, "cell": 1, "between_sites_of": "Ti", "barrier_eV": {"r²SCAN": 1.52, "PBEsol": 1.61, "RPBE": 1.43}, "end_over_start_eV": {"r²SCAN": 0.45, "PBEsol": 0.91, "RPBE": 0.6}, "substitution_energy_eV": {"r²SCAN": 4.14, "PBEsol": 4.25, "RPBE": 3.85}, "binding_to_the_vacancy_eV": {"r²SCAN": -0.12, "PBEsol": -0.08, "RPBE": -0.11}, "activation_over_the_host's_own_atom_eV": {"r²SCAN": 0.49, "PBEsol": 0.32, "RPBE": 0.39}, "barrier_of_the_host's_own_atom_eV": {"r²SCAN": 1.15, "PBEsol": 1.36, "RPBE": 1.15}, "vacancy's_formation_energy_with_no_guest_eV": {"r²SCAN": 2.46, "PBEsol": 2.42, "RPBE": 1.74}, "log10_of_the_hop's_rate_per_s": {"100 °C": {"r²SCAN": -7.6, "PBEsol": -8.8, "RPBE": -6.4, "spread": 2.4}, "400 °C": {"r²SCAN": 1.8, "PBEsol": 1.1, "RPBE": 2.5, "spread": 1.4}}, "in_r²SCAN": {"with_no_vacancy": {"distance_from_the_site_Å": 0.5, "neighbours": {"N": {"count": 3, "shortest_Å": 2.0, "mean_Å": 2.08}, "O": {"count": 1, "shortest_Å": 2.15, "mean_Å": 2.15}, "Ti": {"count": 7, "shortest_Å": 2.49, "mean_Å": 2.88}}, "charge_e": 0.34, "volume_Å³": 16.9, "moment_μB": 0.0, "cell's_moment_μB": 1.9}, "at_the_start": {"neighbours": {"N": {"count": 3, "shortest_Å": 2.0, "mean_Å": 2.06}, "O": {"count": 1, "shortest_Å": 2.12, "mean_Å": 2.12}, "Ti": {"count": 7, "shortest_Å": 2.45, "mean_Å": 2.91}}, "charge_e": 0.42, "volume_Å³": 16.6, "moment_μB": 0.0, "cell's_moment_μB": 0.7, "atoms_near": "N -0.06 -1.99 -0.08; N -1.33 0.26 1.54; O 0.50 2.05 -0.17; N 1.29 -0.47 -1.62; Ti -0.23 1.45 -1.96; O 2.08 -1.21 1.19; Ti -0.53 -1.57 -2.15; Ti -1.91 -1.84 0.67; Ti -2.62 0.60 -0.69; Ti 2.04 -2.14 -0.74; Ti 0.85 -2.57 1.77; N -1.97 2.44 -1.30; Ti -1.04 -0.98 3.11; N -0.44 0.12 -3.55"}, "at_the_top": {"neighbours": {"N": {"count": 2, "shortest_Å": 2.03, "mean_Å": 2.17}, "O": {"count": 1, "shortest_Å": 2.14, "mean_Å": 2.14}, "Ti": {"count": 7, "shortest_Å": 2.35, "mean_Å": 3.02}}, "charge_e": 0.11, "volume_Å³": 21.1, "moment_μB": 0.0, "cell's_moment_μB": 0.5, "atoms_near": "N 0.75 -1.19 -1.46; O -0.14 2.12 0.26; N -0.79 -2.11 0.47; Ti -1.03 1.48 -1.50; O 1.30 -1.32 1.74; Ti -1.25 -1.67 -1.60; Ti 1.29 -2.36 -0.06; N -2.23 0.13 2.01; O 2.29 1.60 1.32; N -1.18 0.06 -3.02; Ti 0.88 -0.30 -3.17; Ti -3.29 0.49 -0.09; Ti 0.88 2.74 1.87; Ti -2.63 -1.89 1.17; Ti 0.00 -2.70 2.30"}, "moving_most_across_the_top": "the guest", "at_the_end": {"neighbours": {"N": {"count": 1, "shortest_Å": 1.94, "mean_Å": 1.94}, "O": {"count": 1, "shortest_Å": 2.11, "mean_Å": 2.11}, "Ti": {"count": 7, "shortest_Å": 2.52, "mean_Å": 2.97}}, "charge_e": -0.05, "volume_Å³": 19.0, "moment_μB": 0.0}, "jump_Å": 3.48, "neighbours_left_behind": 9, "other_atoms_that_moved_over_1_Å": [], "band": [[0.0, 0.0], [0.1, 0.12], [0.4, 0.75], [0.9, 1.52], [1.5, 1.04], [1.9, 0.82], [2.3, 1.07], [2.9, 1.26], [3.2, 0.95], [3.4, 0.65], [3.5, 0.51]], "other_bands'_tops_eV": ["1.52"], "moved_with_spin": false, "rise_in_the_cell's_pressure_from_start_to_top_GPa": 0.23, "estimated_change_at_a_relaxed_volume_eV": {"barrier": -0.01}}}, {"hop": 2, "cell": 1, "between_sites_of": "Ti", "doubts": ["Some of these results are doubtful; see the notes after them."], "barrier_eV": {"r²SCAN": 0.71, "PBEsol": 0.56, "RPBE": 0.55}, "end_over_start_eV": {"r²SCAN": 0.17, "PBEsol": 0.02, "RPBE": 0.21}, "substitution_energy_eV": {"r²SCAN": 3.96, "PBEsol": 4.01, "RPBE": 3.7}, "binding_to_the_vacancy_eV": {"r²SCAN": 0.1, "PBEsol": 0.06, "RPBE": 0.04}, "activation_over_the_host's_own_atom_eV": {"r²SCAN": -0.11, "PBEsol": -0.3, "RPBE": -0.24}, "barrier_of_the_host's_own_atom_eV": {"r²SCAN": 0.71, "PBEsol": 0.8, "RPBE": 0.75}, "vacancy's_formation_energy_with_no_guest_eV": {"r²SCAN": 2.74, "PBEsol": 3.13, "RPBE": 2.19}, "log10_of_the_hop's_rate_per_s": {"100 °C": {"r²SCAN": 3.4, "PBEsol": 5.3, "RPBE": 5.4, "spread": 2.0}, "400 °C": {"r²SCAN": 7.9, "PBEsol": 9.0, "RPBE": 9.0, "spread": 1.1}}, "in_r²SCAN": {"with_no_vacancy": {"distance_from_the_site_Å": 0.4, "neighbours": {"N": {"count": 4, "shortest_Å": 2.09, "mean_Å": 2.15}, "Ti": {"count": 9, "shortest_Å": 2.49, "mean_Å": 2.89}}, "charge_e": 0.22, "volume_Å³": 15.7, "moment_μB": 0.0, "cell's_moment_μB": 1.5}, "at_the_start": {"neighbours": {"N": {"count": 4, "shortest_Å": 2.08, "mean_Å": 2.12}, "Ti": {"count": 8, "shortest_Å": 2.59, "mean_Å": 2.91}}, "charge_e": 0.36, "volume_Å³": 16.2, "moment_μB": 0.0, "cell's_moment_μB": 0.6, "atoms_near": "N -0.07 -1.97 -0.67; N 1.78 -0.01 -1.10; N -0.15 2.13 0.20; N -1.52 -0.20 1.55; Ti -1.49 1.59 -1.39; Ti 1.38 1.91 -1.22; Ti -2.04 -1.63 -0.66; Ti 0.20 -0.14 2.72; N 1.96 0.07 1.92; Ti -1.55 1.83 1.69; Ti 1.97 -2.09 -0.84; N -2.27 -0.21 -1.95; N 0.24 -2.20 2.33; Ti 3.21 0.07 0.31; O -0.16 2.02 -2.61; Ti 1.49 2.53 1.78; O -3.15 1.58 0.09"}, "at_the_top": {"neighbours": {"N": {"count": 4, "shortest_Å": 2.06, "mean_Å": 2.15}, "Ti": {"count": 7, "shortest_Å": 2.61, "mean_Å": 2.89}}, "charge_e": 0.44, "volume_Å³": 16.6, "moment_μB": 0.0, "cell's_moment_μB": 0.9, "atoms_near": "N -0.09 -2.01 -0.47; N 1.79 -0.03 -1.05; N -0.11 2.13 0.47; N -1.91 -0.01 -1.23; N -1.61 -0.12 2.02; Ti -1.50 1.87 -1.04; Ti 1.39 1.96 -1.04; Ti -2.14 -1.72 -0.45; Ti 1.95 -2.10 -0.61; Ti 0.19 -0.11 2.93; N 1.97 0.11 2.21; Ti 3.04 0.09 0.49; Ti -1.60 1.89 2.08; O -0.24 2.36 -2.36; N 0.23 -2.17 2.57; Ti 1.44 2.56 1.97"}, "moving_most_across_the_top": "N, 2.6 Å from the guest", "at_the_end": {"neighbours": {"N": {"count": 4, "shortest_Å": 2.03, "mean_Å": 2.15}, "O": {"count": 1, "shortest_Å": 2.11, "mean_Å": 2.11}, "Ti": {"count": 6, "shortest_Å": 2.55, "mean_Å": 2.86}}, "charge_e": 0.65, "volume_Å³": 17.3, "moment_μB": 0.0, "cell's_moment_μB": 0.7}, "jump_Å": 1.75, "neighbours_left_behind": 6, "other_atoms_that_moved_over_1_Å": [], "band": [[0.0, 0.0], [0.1, 0.16], [0.3, 0.71], [0.6, 0.61], [0.9, 0.37], [1.4, -0.12], [1.8, -0.41], [1.8, -0.03], [1.8, 0.16]], "band's_warnings": ["neb_end_point"], "moved_with_spin": false, "rise_in_the_cell's_pressure_from_start_to_top_GPa": 0.27, "estimated_change_at_a_relaxed_volume_eV": {"barrier": 0.0}}, "notes_on_the_results": {"doubts": ["Between its ends the band dips 0.4 eV below both, so the barrier isn't that of leaving the lowest state on the way."]}}, {"hop": 3, "cell": 2, "between_sites_of": "Ti", "no_barrier": "The guest hardly rests at its start, as its path rises by under 0.05 eV, on the band or in the single points.", "no_binding": "The pair falls from its start with hardly any barrier, so that is no resting place.", "substitution_energy_eV": {"r²SCAN": 4.11, "PBEsol": 4.08, "RPBE": 3.7}, "barrier_of_the_host's_own_atom_eV": {"r²SCAN": 0.88, "PBEsol": 0.92, "RPBE": 0.84}, "vacancy's_formation_energy_with_no_guest_eV": {"r²SCAN": 2.26, "PBEsol": 2.71, "RPBE": 1.71}, "in_r²SCAN": {"with_no_vacancy": {"distance_from_the_site_Å": 0.5, "neighbours": {"N": {"count": 4, "shortest_Å": 2.05, "mean_Å": 2.1}, "Ti": {"count": 9, "shortest_Å": 2.49, "mean_Å": 2.98}}, "charge_e": 0.3, "volume_Å³": 16.9, "moment_μB": 0.0}, "at_the_start": {"neighbours": {"N": {"count": 4, "shortest_Å": 2.02, "mean_Å": 2.1}, "Ti": {"count": 8, "shortest_Å": 2.69, "mean_Å": 3.02}}, "charge_e": 0.34, "volume_Å³": 18.3, "moment_μB": 0.0, "atoms_near": "N 0.89 0.93 -1.55; N 1.83 -0.92 -0.09; N -0.47 -1.17 1.66; N -2.22 0.31 0.09; Ti -1.84 0.15 1.96; Ti 1.25 -2.14 1.34; Ti 0.01 2.74 -0.75; O -1.12 -2.47 -0.99; Ti 1.75 -0.91 -2.13; Ti -0.50 0.93 -2.91; Ti -2.67 -1.41 -0.85; Ti 0.74 -0.11 3.17; N -1.97 -0.35 -2.62; N 1.60 1.53 2.49; Ti -0.17 2.56 2.28; Ti -2.86 1.23 -1.60; N -1.45 2.46 -2.06; O -1.24 3.27 0.77"}}}, {"hop": 4, "cell": 3, "between_sites_of": "Ti", "no_binding": "The guest's places with and without the vacancy are 1.5 Å apart, so the difference between two sites might count as binding.", "barrier_eV": {"r²SCAN": 1.46, "PBEsol": 1.54, "RPBE": 1.62}, "end_over_start_eV": {"r²SCAN": 1.28, "PBEsol": 1.35, "RPBE": 1.5}, "substitution_energy_eV": {"r²SCAN": 3.12, "PBEsol": 3.42, "RPBE": 2.91}, "barrier_of_the_host's_own_atom_eV": {"r²SCAN": 0.95, "PBEsol": 1.1, "RPBE": 1.05}, "vacancy's_formation_energy_with_no_guest_eV": {"r²SCAN": 1.98, "PBEsol": 2.32, "RPBE": 1.37}, "log10_of_the_hop's_rate_per_s": {"100 °C": {"r²SCAN": -6.8, "PBEsol": -7.9, "RPBE": -9.0, "spread": 2.2}, "400 °C": {"r²SCAN": 2.2, "PBEsol": 1.6, "RPBE": 1.0, "spread": 1.2}}, "in_r²SCAN": {"with_no_vacancy": {"distance_from_the_site_Å": 0.7, "neighbours": {"N": {"count": 3, "shortest_Å": 2.04, "mean_Å": 2.1}, "Ti": {"count": 8, "shortest_Å": 2.45, "mean_Å": 2.71}}, "charge_e": -0.52, "volume_Å³": 18.0, "moment_μB": 0.0, "cell's_moment_μB": 0.4}, "at_the_start": {"neighbours": {"N": {"count": 3, "shortest_Å": 1.92, "mean_Å": 2.01}, "Ti": {"count": 7, "shortest_Å": 2.62, "mean_Å": 2.82}}, "charge_e": 0.12, "volume_Å³": 18.3, "moment_μB": 0.0, "cell's_moment_μB": 1.4, "atoms_near": "N -1.73 0.24 -0.79; N 1.91 0.25 -0.63; N 0.69 -1.40 1.36; Ti -1.92 -1.75 -0.35; Ti -1.09 2.00 -1.34; Ti 2.38 -1.42 0.31; Ti -0.88 -0.92 2.52; Ti -2.48 0.83 1.10; Ti -0.18 2.56 1.39; N 0.61 2.89 -0.53; O -0.80 -2.23 -1.95; N -0.96 1.20 2.69; Ti 2.28 2.10 -0.02; N 1.69 1.79 1.90; N -2.53 -1.25 1.53; O -1.93 2.60 0.39; O -0.43 1.35 -3.05"}, "at_the_top": {"neighbours": {"N": {"count": 2, "shortest_Å": 2.03, "mean_Å": 2.08}, "O": {"count": 2, "shortest_Å": 2.18, "mean_Å": 2.21}, "Ti": {"count": 6, "shortest_Å": 2.55, "mean_Å": 2.84}}, "charge_e": 0.15, "volume_Å³": 19.0, "moment_μB": 0.0, "cell's_moment_μB": 1.1, "atoms_near": "N 1.66 0.29 1.14; N -1.99 0.08 0.77; O -0.96 1.24 -1.52; O 1.39 -1.14 -1.35; Ti -1.59 1.96 0.31; Ti -1.42 -1.72 1.51; Ti 2.79 0.22 -0.53; Ti 1.65 -1.52 1.77; Ti 0.05 -2.49 -1.46; O -1.56 -2.45 -0.35; N 0.03 2.83 1.11; Ti 1.78 2.20 1.54; O -1.34 -1.55 -2.51; N 0.05 -1.58 2.88; Ti 0.32 1.96 -2.87; N 2.23 1.06 -2.50; Ti -1.84 0.26 -3.03"}, "moving_most_across_the_top": "the guest", "at_the_end": {"neighbours": {"N": {"count": 2, "shortest_Å": 2.0, "mean_Å": 2.05}, "O": {"count": 2, "shortest_Å": 2.1, "mean_Å": 2.14}, "Ti": {"count": 5, "shortest_Å": 2.53, "mean_Å": 2.76}}, "charge_e": 0.48, "volume_Å³": 17.2, "moment_μB": 0.0, "cell's_moment_μB": 2.4}, "jump_Å": 1.81, "neighbours_left_behind": 5, "other_atoms_that_moved_over_1_Å": [], "band": [[0.0, 0.0], [0.1, 0.2], [0.4, 0.56], [0.7, 0.61], [1.0, 0.86], [1.4, 1.31], [1.6, 1.48], [1.8, 1.38], [1.8, 1.31]], "moved_with_spin": false, "rise_in_the_cell's_pressure_from_start_to_top_GPa": -0.55, "estimated_change_at_a_relaxed_volume_eV": {"barrier": 0.03}}}], "run_times": ["r²SCAN relaxations and elastic bands in our DFT code, for a hop into a vacancy, 4 runs (119 atoms): 23 to 35 s each on one H200.", "searches for lower electronic states, and single points in r²SCAN, PBEsol and RPBE, in our DFT code, 11 runs (119 to 120 atoms): 1,338 to 12,709 s each on 16 vCPUs (AMD EPYC, Intel Xeon).", "a search for paths on the learned potential PET-MAD-S 1.6, 4 runs (119 atoms): 391 to 1,036 s each on 4 vCPUs (AMD EPYC, Intel Xeon).", "r²SCAN relaxations and elastic bands in our DFT code, for a hop into a vacancy, 4 runs (119 atoms): 1,283 to 1,945 s each on 16 vCPUs (AMD EPYC, Intel Xeon).", "searches for lower electronic states, and single points in r²SCAN, PBEsol and RPBE, in our DFT code, 4 runs (119 atoms): 131 to 276 s each on one H200.", "r²SCAN relaxations in our DFT code, of a guest on the host's site, 4 runs (120 atoms): 169 to 247 s each on 8 vCPUs (AMD EPYC).", "r²SCAN relaxation of an element's crystal in our DFT code, 2 runs (1 to 2 atoms): 9 to 26 s each on 8 vCPUs (AMD EPYC).", "PBEsol relaxation of an element's crystal in our DFT code, 2 runs (1 to 2 atoms): 7 to 22 s each on 8 vCPUs (AMD EPYC).", "RPBE relaxation of an element's crystal in our DFT code, 2 runs (1 to 2 atoms): 7 to 21 s each on 8 vCPUs (AMD EPYC)."]}